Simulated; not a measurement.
{"formula": "C24H26N4S2", "space_group": "P-1", "property": "refractive index and optical absorption", "method": {"name": "r²SCAN+rVV10 by independent particles, moved to HSE06's gap, without excitons, local fields, phonons or spin–orbit coupling", "program": "dft", "known_error": "In our tests on three crystals of molecules or rare-gas atoms the refractive index was 6 to 9% too high, partly because their relaxed cells are denser than the measured ones."}, "notes": ["Local fields, which are strong in a molecule or a molecular ion, would lower the index most along its bonds, and can halve the birefringence.", "The onsets rest on HSE06's gap, which is too narrow in such crystals, and leave out excitons, which lower a real edge and so take back much of that error, or reverse it. In our two tests, that gap lay 0.3 and 0.4 eV above the measured edge of absorption.", "Coordinates of k are in the reciprocal axes of the conventional cell.", "The remaining notes are on the crystal's structure and ground state.", "In a crystal of molecules, the gap in r²SCAN+rVV10 was typically 35 to 45% narrower than by G₀W₀ in our tests."], "caution": "The crystal's structure or ground state is in some doubt; see the notes after the results.", "structure": {"cell": {"a": 5.228, "b": 8.713, "c": 11.677, "alpha": 92.86, "beta": 78.04, "gamma": 79.21}, "sites": [["C", "2i", 0.0247, 0.2263, 0.2377], ["C", "2i", 0.0785, 0.9509, 0.3375], ["C", "2i", 0.1244, 0.4682, 0.4596], ["C", "2i", 0.075, 0.1819, 0.9256], ["C", "2i", 0.1621, 0.9428, 0.6294], ["C", "2i", 0.1945, 0.7991, 0.6792], ["C", "2i", 0.2565, 0.1115, 0.2101], ["C", "2i", 0.2419, 0.3063, 0.9319], ["C", "2i", 0.3011, 0.3782, 0.8155], ["C", "2i", 0.4451, 0.4391, 0.2983], ["C", "2i", 0.4425, 0.6832, 0.644], ["C", "2i", 0.4483, 0.514, 0.8209], ["H", "2i", 0.0198, 0.3355, 0.1976], ["H", "2i", 0.1134, 0.7691, 0.098], ["H", "2i", 0.1039, 0.8385, 0.3747], ["H", "2i", 0.0288, 0.1308, 0.009], ["H", "2i", 0.1398, 0.3984, 1.0027], ["H", "2i", 0.1158, 0.4175, 0.7858], ["H", "2i", 0.1818, 0.0877, 0.8577], ["H", "2i", 0.3245, 0.9728, 0.5664], ["H", "2i", 0.3201, 0.6146, 0.8779], ["H", "2i", 0.4276, 0.1308, 0.1457], ["H", "2i", 0.3798, 0.5244, 0.14], ["H", "2i", 0.4314, 0.2539, 0.9537], ["H", "2i", 0.4236, 0.2857, 0.7494], ["N", "2i", 0.2043, 0.5228, 0.3584], ["N", "2i", 0.2878, 0.9759, 0.2586], ["S", "2i", 0.3443, 0.3097, 0.4897]], "relaxed_in": "r²SCAN+rVV10", "starting_structure": "a measured one from the Crystallography Open Database"}, "values": {"refractive_index_at_long_wavelengths": 1.91, "electronic_permittivity": 3.72, "refractive_index_at_589_nm": 2.08, "refractive_index_at_589_nm_by_polarisation": {"at 48° from c": 1.61, "at 44° from c": 1.99, "at 43° from a": 2.65}, "birefringence_at_long_wavelengths": 0.645, "birefringence_at_589_nm": 1.041, "abbe_number": 3.7, "onset_of_direct_absorption_at_1_per_μm_eV": 2.84, "onset_above_band_gap_eV": 0.23, "onset_of_direct_absorption_at_10_per_μm_eV": 2.84, "direct_absorption_at_589_nm_per_μm": 0, "efficiency_of_an_ideal_solar_cell_0.5_μm_thick_by_direct_absorption_percent": 3.8}, "ground_state": {"method": "r²SCAN+rVV10", "program": "dft", "energy_above_hull_meV_per_atom": 170, "magnetic_order": "none"}, "notes_on_the_results": {"notes": ["Every transition is moved up by 0.59 eV, which makes the least direct gap 2.84 eV, as in HSE06. The band gap in HSE06 is 2.61 eV, and without phonons nothing is absorbed between the two.", "The transition across r²SCAN+rVV10's least direct gap, at a point near k = (0.33, 0.06, 0.06), is allowed: its Kane energy 2|p|²/m is 1.70 eV, as a mean over polarisations.", "Some polarisation reaches 1 per μm at 2.84 eV, but from 3.08 to 3.46 eV none does, and only at 3.90 eV do they all. The first polarisation lies at 40° from a and the last at 48° from c, 38° apart. In between, the strongest absorption falls back to 0.00 per μm, at 3.19 eV.", "Up to 10 eV, the mean ε₂, smoothed by 0.1 eV, has 5 peaks, of which the lowest in energy and the most prominent are 8.9 at 2.9 eV, 1.7 at 4.9 eV, 2.9 at 6.0 eV and 2.6 at 7.2 eV.", "The mean indices, the absorption, its onsets and the efficiency are from n and k averaged over the three principal polarisations, whose permittivities are the eigenvalues of the complex tensor. The electronic permittivity is the mean of those eigenvalues in the static limit, and so needn't be the mean index squared.", "Sunlight (AM1.5G) offers 5.0 mA/cm² above the band gap of 2.61 eV, of which a film 500 nm thick on a mirror, with no reflection at its front, absorbs 1.8 by direct transitions. With only the radiative loss of a perfect absorber with that gap, a film's efficiency would be 3.8%.", "At photon energies where a polarisation has a negative ε₁ and an ε₂ under 0.05, it reflects light and hardly absorbs it, so its k counts as zero in the absorption, the onsets and the efficiency. That holds for a uniform film, and for these smeared lines, which have no far tails. Lines with tails could absorb much of that light, and so could a film of very fine grains, unless all three ε₁ are negative. Counting that k would raise the efficiency from 3.8 to 5.7%.", "The remaining notes are on the crystal's structure and ground state.", "The crystal's relaxation moved far from the starting structure.", "Its volume ends 9% smaller and its cell's b ends 6% shorter than in the measured structure from which it began. The calculation leaves out thermal and zero-point expansion."]}, "run_times": {"this_property": ["HSE06 single point with band energies (56 atoms, 24 k-points, bands at 5 k-points): 49 s on 32 vCPUs (Intel Xeon).", "r²SCAN+rVV10 single point with independent-particle optics (56 atoms, 36 k-points, 206 bands, k·p interpolation between the k-points): 63 s on 16 vCPUs (Intel Xeon).", "r²SCAN+rVV10 single point with independent-particle optics (56 atoms, 36 k-points, 1 k-point for the optics, 72 empty bands): 42 s on 16 vCPUs (Intel Xeon).", "Together these used 54 vCPU-minutes."]}}